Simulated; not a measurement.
{"what": "the Si 2p and O 1s XPS lines at a defect", "defect": "a dangling bond on Si, backed by one Ge, one O and one Si", "place": "0.4 Å into the Si₀.₅Ge₀.₅ from interface 4, the lower (001) face of Si₀.₅Ge₀.₅ under SiO₂", "stack": "HfO₂/SiO₂ on Si₀.₅Ge₀.₅(001)", "series": ["XPS lines: the dangling bond left at site 114 in a stack of HfO₂/SiO₂ on Si(001), and in stacks of the same bonding, by the channel's share of Ge", "XPS lines: the dangling bonds of one stack, in a stack of HfO₂/SiO₂ on Si₀.₅Ge₀.₅(001)"], "model": "The clean cell has 289 atoms and is 10.9 × 10.9 Å in the plane. It repeats 16 Å of Si₀.₅Ge₀.₅, 6 Å of amorphous SiO₂, 10 Å of amorphous HfO₂ and 6 Å of amorphous SiO₂, with no vacuum. The cell is a periodic stack of 16 Å of Si₀.₅Ge₀.₅(001), at Si's r²SCAN lattice in the plane, and 10 Å of amorphous HfO₂, of about 9.5 g/cm³, with 6 Å of amorphous SiO₂ between them on each side. The alloy is ordered, and its outermost plane on each face is all Si. The channel's two faces have 24 Si–O and 4 Si–H bonds, and 2 Si–Si between their own atoms. The film has just enough oxygen to close every shell. The learned potentials NEP89 and PET-MAD melted the film and cooled it over about 160 ps, with restraints that kept the faces' chosen bonds, the layers and a small dipole, and kept it from crystallising. It was chosen from several such quenches for a clean gap and a weak field in the channel, in r²SCAN, as HfO₂/SiO₂ on Si(001), whose elements were then changed. r²SCAN made and undid 12 defects in it, to let it settle, and relaxed its atoms and its period. A real interface has many local structures, and this is only one model.", "method": "XPS binding energies by ΔSCF in VASP 6.6.1, with plane waves to 420 eV and PAW potentials, in the screened hybrid HSE06, the meta-GGA r²SCAN and the GGA PBEsol, each self-consistent. A binding energy is the total energy with one core electron taken from one atom, less the ground state's, with the atoms held. The valence electrons relax about the hole. The hole is spherical and has no spin, and the other core electrons are frozen, so there are no multiplets, spin–orbit splittings, satellites or widths. The structures were relaxed beforehand in our DFT code's HSE06. The runs have the one k-point (¼, ¼, ¼). The electron leaves the cell, and the hole's periodic images are removed by this study's own solution of Komsa and Pasquarello's model, with the layers' calculated optical permittivities. That leaves a lone hole at its nearest interface, with the thick layer on each side going on for ever, and with any layer of under 8.5 Å between them as it is. No layer has free carriers. The defect has the lowest form that a search found near its site, from starts that were built by rule or proposed by learned potentials. It's named as it was built, and its bonds show what it became. Only a few of the added and near atoms have a hole. Most near ones were picked for a bond to an added atom or for the largest change of their potential in our DFT code, so they aren't typical. Each charge has the spin that a search for lower electronic states found in our DFT code, and keeps it with the hole. Of the charges that stayed at the defect, those given are up to three that HSE06 has lowest as the Fermi level crosses the gap of Si₀.₅Ge₀.₅, with the one at its top, and the neutral one of a bare O vacancy. None under −4 was tried, and those over +4 only for some impurities and added protons. The defect's own images are removed by that model too, with static permittivities, and its cell is lined up with the clean stack at the far atoms. The PAW files are Ge_d_GW, H, Hf_sv_GW, O and Si_GW. VASP's warning from BRMIX comes once, as a charged cell's run starts from neutral atoms' densities, and is harmless there. Where mixing didn't settle, a run went on by direct minimisation, and any error from FEXCP is that first try's.", "known_errors": "Against measurements, this study's HSE06 values (r²SCAN's at metals) were off on average by 0.32 eV (28.4%) in 55 shifts of atoms at interfaces or defects (with the right sign in 50 of the 51 of 0.3 eV or more), 0.33 eV (12.1%) in 16 shifts between layers (with the right sign in 16 of the 16 of 0.3 eV or more) and 0.42 eV (42% of a typical shift of 1 eV) in 38 lines counted from another element's or from a metal's Fermi level. Our marks are 25% with nine right signs in ten for each of the first two groups, and 0.5 eV for the third. By those, the first misses. Without GeO₂'s values, whose miss led us to change Ge's PAW file, the first group was 0.29 eV (26.6%) off, and the first misses. 49 more measured values have no calculated one. A measured peak's assignment to a bonding is itself often inferred, and some were measured on another shell, as Ga's and Ge's 3d. Of the shifts in the first two groups, Si's 36 were 0.20 eV (10.8%) off; O's 12 were 0.50 eV (32.1%) off. As a test of the frozen core, HSE06's shifts between gas molecules were set against all-electron ΔSCF in PySCF: Si 2p was, on average over 5 shifts, 0.26 eV (12%) too large; O 1s was, on average over 15 shifts, 0.02 eV (1%) off. In r²SCAN, a cell of twice the area moved six shifts in three clean stacks by up to 0.04 eV (4% of a shift of 1 eV), and a 4 × 4 mesh of k-points by up to 0.01. A shift between two layers includes this model's interface dipole. Its error can only be judged from the band offsets, which have the functional's own error too. In our DFT code's HSE06 its barrier for holes from amorphous HfO₂ into amorphous SiO₂, as a mean over its interfaces, is 0.54 eV (53%) under the median of 2 laboratories' measurements. Over this study's defects the size checks average 0.02, 0.03 and 0.07 eV at charges 0, ±1 and ±2 (about 9, 3 and 6% of the initial-state changes), though far-reaching forms have none. At ±3 and ±4, where few have one, the correction for the defect's images averages 0.4 eV (25%). No higher charge has one, so those are the least sure. ", "notes": ["An unpaired electron splits the lines of the atoms that it lies on, and the values are of the mean.", "No value is given where the far atoms' levels don't move as a lone hole would move them, so that its images can't be removed. That is so in HSE06 for O270 in the clean stack.", "A hole and its periodic images can pull an empty level under the filled ones, and the lowest state then has electrons in that level, which sudden photoemission need not put there. Where that happened or was likely, or the run didn't settle, the value is instead that of the state which direct minimisation reaches from the ground state's orbitals, with no empty bands, of which VASP warns. That is so in r²SCAN and PBEsol for O270 in the clean stack, O247 in the clean stack and O142 in the clean stack.", "No value is given where it wasn't run, as r²SCAN's hole had drawn electrons into an empty level. That is so in HSE06 for Si4 in charge 0.", "No value is given where the hole pulls an empty level under the filled ones, and draws electrons into it, which sudden photoemission need not do. That is so in r²SCAN and PBEsol for Si4 in charge 0, and in PBEsol for O110 in charge 0."], "conventions": "A shift is positive where the binding energy is higher, and counts from a layer's mean line in the clean stack: Si 2p from that of the Si₀.₅Ge₀.₅ and O 1s from that of the amorphous SiO₂ between interfaces 1 and 2. A mean line is that of the layer's regular inner atoms, with their mean initial state and the mean screening of up to three of them. A shift's initial-state part is that of the core's Kohn–Sham level in the ground state, and its final-state part is the rest, which comes from how the hole is screened. Each binding energy is calculated as a difference from the same line in a gas, and put on an absolute scale by the measured Si 2p at 107.3 eV in SiH₄ (as given in Ozaki, arXiv:1607.05544, 2016) and O 1s at 539.9 eV in H₂O (as given in Huang, J. Chem. Theory Comput., 20, 7990, 2024). A shift uses no measured value. The valence edge of Si₀.₅Ge₀.₅ is its bulk's, at the layer's middle in the clean stack, in each functional's own bands, and a crystal's includes spin–orbit coupling. Its distance from this cell's last filled level is our DFT code's, with r²SCAN's for PBEsol. A measurement from the Fermi level is higher by that level's height over the edge. An IAO charge is an atom's charge in our DFT code's intrinsic atomic orbitals, in HSE06, without the hole. Atoms keep their numbers in the clean stack. A depth counts from the plane that divides two layers, which an interface's own atoms can lie on either side of. Interface 1 is the upper (001) face of Si₀.₅Ge₀.₅ under SiO₂. Interface 2 is the first interface of SiO₂ with HfO₂. Interface 3 is the second interface of SiO₂ with HfO₂. Interface 4 is the lower (001) face of Si₀.₅Ge₀.₅ under SiO₂. Added atoms follow the last. A change is an atom's binding energy with the defect, less its own in the clean stack. Places in Å count from the defect's centre, with z across the layers. A size check is what a cell of twice the area, relaxed again, would add to a line's initial-state part, going by the potential at that atom in our DFT code's HSE06. The values don't include it.", "mean_lines_of_the_clean_stack": [{"line": "Si 2p", "layer": "Si₀.₅Ge₀.₅", "inner_atoms": 32, "of_which_a_hole_counts_in_the_mean": 1, "shift_eV": "the zero", "Si 2p binding energy from the valence edge of Si₀.₅Ge₀.₅, eV": {"HSE06": 99.69, "r²SCAN": 99.8, "PBEsol": 100.09}, "standard_deviation_of_their_initial_state_shifts_in_PBEsol_eV": 0.07, "slope_of_the_layer's_initial_state_shifts_along_z_in_PBEsol_eV_per_nm": 0.03, "part of the line that is screening by the other layers, in the continuum model, eV": 0.02}, {"line": "Si 2p", "layer": "amorphous SiO₂ between interfaces 1 and 2", "inner_atoms": 9, "of_which_a_hole_counts_in_the_mean": 3, "shift_eV": {"HSE06": 3.7, "r²SCAN": 3.79, "PBEsol": 3.4}, "Si 2p binding energy from the valence edge of Si₀.₅Ge₀.₅, eV": {"HSE06": 103.39, "r²SCAN": 103.59, "PBEsol": 103.49}, "standard_deviation_of_their_initial_state_shifts_in_PBEsol_eV": 0.22, "slope_of_the_layer's_initial_state_shifts_along_z_in_PBEsol_eV_per_nm": -0.36, "part of the line that is screening by the other layers, in the continuum model, eV": -0.56}, {"line": "O 1s", "layer": "amorphous SiO₂ between interfaces 1 and 2", "inner_atoms": 14, "of_which_a_hole_counts_in_the_mean": 3, "shift_eV": "the zero", "O 1s binding energy from the valence edge of Si₀.₅Ge₀.₅, eV": {"HSE06": 532.53, "r²SCAN": 532.81, "PBEsol": 532.93}, "standard_deviation_of_their_initial_state_shifts_in_PBEsol_eV": 0.16, "slope_of_the_layer's_initial_state_shifts_along_z_in_PBEsol_eV_per_nm": -0.36, "part of the line that is screening by the other layers, in the continuum model, eV": -0.55}, {"line": "O 1s", "layer": "amorphous HfO₂", "inner_atoms": 27, "of_which_a_hole_counts_in_the_mean": 2, "shift_eV": {"HSE06": -1.42, "r²SCAN": -1.46, "PBEsol": -1.39}, "O 1s binding energy from the valence edge of Si₀.₅Ge₀.₅, eV": {"HSE06": 531.11, "r²SCAN": 531.35, "PBEsol": 531.54}, "standard_deviation_of_their_initial_state_shifts_in_PBEsol_eV": 0.23, "slope_of_the_layer's_initial_state_shifts_along_z_in_PBEsol_eV_per_nm": 0.02, "part of the line that is screening by the other layers, in the continuum model, eV": 0.01}, {"line": "Si 2p", "layer": "amorphous SiO₂ between interfaces 3 and 4", "inner_atoms": 8, "of_which_a_hole_counts_in_the_mean": 3, "shift_eV": {"HSE06": 3.88, "r²SCAN": 3.96, "PBEsol": 3.54}, "Si 2p binding energy from the valence edge of Si₀.₅Ge₀.₅, eV": {"HSE06": 103.57, "r²SCAN": 103.76, "PBEsol": 103.63}, "standard_deviation_of_their_initial_state_shifts_in_PBEsol_eV": 0.54, "slope_of_the_layer's_initial_state_shifts_along_z_in_PBEsol_eV_per_nm": -0.12, "part of the line that is screening by the other layers, in the continuum model, eV": -0.57}, {"line": "O 1s", "layer": "amorphous SiO₂ between interfaces 3 and 4", "inner_atoms": 16, "of_which_a_hole_counts_in_the_mean": 3, "shift_eV": {"HSE06": -0.02, "r²SCAN": -0.03, "PBEsol": -0.04}, "O 1s binding energy from the valence edge of Si₀.₅Ge₀.₅, eV": {"HSE06": 532.51, "r²SCAN": 532.78, "PBEsol": 532.89}, "standard_deviation_of_their_initial_state_shifts_in_PBEsol_eV": 0.33, "slope_of_the_layer's_initial_state_shifts_along_z_in_PBEsol_eV_per_nm": -0.12, "part of the line that is screening by the other layers, in the continuum model, eV": -0.56}], "the_same_atoms_in_the_clean_stack": [{"atom": "Si4", "place": "0.4 Å into the Si₀.₅Ge₀.₅ from interface 4", "bonds_angstrom": {"H114": 1.487, "O110": 1.634, "Si10": 2.328, "Ge15": 2.37}, "iao_charge": 0.72, "Si 2p shift, eV": {"HSE06": 1.01, "r²SCAN": 1.05, "PBEsol": 0.88}, "parts_of_PBEsol's_shift_eV": {"initial_state": 0.24, "final_state": 0.64}}, {"atom": "O110", "place": "at interface 4", "bonds_angstrom": {"Si3": 1.633, "Si4": 1.634}, "bond_angles_degrees": [149], "iao_charge": -0.9, "O 1s shift, eV": {"HSE06": -1.26, "r²SCAN": -1.25, "PBEsol": -1.21}, "parts_of_PBEsol's_shift_eV": {"initial_state": -0.16, "final_state": -1.05}}], "with_the_defect": [{"charge": "0", "net_spin_moment_mu_B": 1, "hirshfeld_spins_in_dft's_HSE06": {"Si4": 0.58}, "Fermi levels at which our DFT code's HSE06 has it lowest of the charges that stayed at the defect, in eV over the valence edge of Si₀.₅Ge₀.₅ where that layer comes nearest, in a gap of 0.74 eV": [0.0, 0.51], "place": "0.4 Å into the Si₀.₅Ge₀.₅ from interface 4", "atoms_with_a_hole": [{"atom": "Si4", "which": "0.0 Å from the defect's centre", "place": "0.4 Å into the Si₀.₅Ge₀.₅ from interface 4", "bonds_angstrom": {"O110": 1.639, "Si10": 2.334, "Ge15": 2.376}, "bond_angles_degrees": [102, 103, 113], "iao_charge": 0.55, "size_check_eV": 0.0}, {"atom": "O110", "which": "1.6 Å from the defect's centre", "place": "at interface 4", "bonds_angstrom": {"Si3": 1.636, "Si4": 1.639}, "bond_angles_degrees": [151], "iao_charge": -0.89, "O 1s shift, eV": {"HSE06": -1.38, "r²SCAN": -1.39}, "change_eV": {"HSE06": -0.12, "r²SCAN": -0.13}, "size_check_eV": 0.0}], "near_atoms_angstrom": {"Si4": [0.0, 0.0, 0.0], "O110": [-1.14, -1.11, -0.39], "Si10": [-1.22, 1.53, 1.27], "Ge15": [1.56, -1.24, 1.3], "Si3": [-2.07, -2.4, 0.01], "Ge19": [-2.51, 0.05, 2.65], "Ge20": [0.27, -2.63, 2.8], "Si18": [0.21, 2.81, 2.68], "Si1": [-2.45, 3.17, 0.04], "Ge23": [2.97, 0.15, 2.71], "Si7": [3.17, -2.49, 0.11], "O113": [-2.22, -3.17, -1.41], "O155": [-1.68, -1.45, -3.5], "O115": [3.02, 2.6, -1.26], "Si11": [-3.84, -1.35, 1.21], "Si12": [-1.02, -3.97, 1.33], "O109": [-1.2, 4.17, -0.22]}, "PBEsol's initial-state changes of the near atoms' lines, with no hole, eV": {"Si4 2p": 0.04, "O110 1s": 0.07, "Si10 2p": 0.05, "Ge15 2p": 0.01, "Si3 2p": 0.01, "Ge19 2p": 0.01, "Ge20 2p": 0.0, "Si18 2p": 0.0, "Si1 2p": -0.01, "Ge23 2p": 0.0, "Si7 2p": 0.0, "O113 1s": 0.01, "O155 1s": 0.0, "O115 1s": -0.02, "Si11 2p": 0.01, "Si12 2p": 0.0, "O109 1s": 0.0}}, {"charge": "−1", "net_spin_moment_mu_B": 0, "Fermi levels at which our DFT code's HSE06 has it lowest of the charges that stayed at the defect, in eV over the valence edge of Si₀.₅Ge₀.₅ where that layer comes nearest, in a gap of 0.74 eV": [0.51, 0.74], "place": "at interface 4", "atoms_with_a_hole": [{"atom": "Si4", "which": "0.0 Å from the defect's centre", "place": "at interface 4", "bonds_angstrom": {"O110": 1.695, "Si10": 2.422, "Ge15": 2.47}, "bond_angles_degrees": [92, 94, 96], "iao_charge": 0.24, "Si 2p shift, eV": {"HSE06": -0.5, "r²SCAN": -0.43, "PBEsol": -0.38}, "parts_of_PBEsol's_shift_eV": {"initial_state": -0.76, "final_state": 0.38}, "change_eV": {"HSE06": -1.5, "r²SCAN": -1.48, "PBEsol": -1.26}, "parts_of_PBEsol's_change_eV": {"initial_state": -1.0, "final_state": -0.26}, "size_check_eV": 0.0}, {"atom": "O110", "which": "1.7 Å from the defect's centre", "place": "at interface 4", "bonds_angstrom": {"Si3": 1.61, "Si4": 1.695}, "bond_angles_degrees": [161], "iao_charge": -0.9, "O 1s shift, eV": {"HSE06": -2.29, "r²SCAN": -2.22, "PBEsol": -2.07}, "parts_of_PBEsol's_shift_eV": {"initial_state": -0.8, "final_state": -1.27}, "change_eV": {"HSE06": -1.03, "r²SCAN": -0.97, "PBEsol": -0.86}, "parts_of_PBEsol's_change_eV": {"initial_state": -0.64, "final_state": -0.22}, "size_check_eV": 0.0}], "near_atoms_angstrom": {"Si4": [0.0, 0.0, 0.0], "O110": [-1.22, -1.17, 0.03], "Si10": [-1.15, 1.38, 1.62], "Ge15": [1.43, -1.19, 1.63], "Si3": [-2.1, -2.45, 0.47], "O155": [-1.73, -1.54, -3.03], "Ge19": [-2.5, 0.02, 3.07], "Si1": [-2.45, 3.06, 0.52], "O115": [3.01, 2.54, -0.79], "Si7": [3.1, -2.52, 0.6], "O113": [-2.29, -3.28, -0.94], "Si18": [0.15, 2.71, 3.1], "Ge20": [0.28, -2.64, 3.21], "O152": [1.07, 3.31, -2.36], "Ge23": [2.9, 0.05, 3.13], "O117": [2.75, -3.19, -0.87], "O109": [-1.24, 4.12, 0.24]}, "PBEsol's initial-state changes of the near atoms' lines, with no hole, eV": {"Si4 2p": -1.0, "O110 1s": -0.64, "Si10 2p": -0.46, "Ge15 2p": -0.5, "Si3 2p": -0.35, "O155 1s": 0.0, "Ge19 2p": -0.3, "Si1 2p": -0.29, "O115 1s": -0.16, "Si7 2p": -0.3, "O113 1s": -0.15, "Si18 2p": -0.27, "Ge20 2p": -0.3, "O152 1s": -0.15, "Ge23 2p": -0.27, "O117 1s": -0.22, "O109 1s": -0.23}}], "agreement_of_the_functionals_on_the_changes": {"margin": 0.1, "all methods": {"on_each_atom's_sign": {"agree": 3, "disagree": 0}, "on_each_pair's_order": {"agree": 3, "disagree": 0}}, "r²SCAN against HSE06": {"on_each_atom's_sign": {"agree": 3, "disagree": 0}, "on_each_pair's_order": {"agree": 3, "disagree": 0}, "mean_difference": 0.0233, "mean_absolute_difference_as_percent_of_the_mean_size": 3.4, "mean_absolute_difference_in_changes_between_atoms_as_percent_of_their_mean_size": 5.1}, "PBEsol against HSE06": {"on_each_atom's_sign": {"agree": 2, "disagree": 0}, "on_each_pair's_order": {"agree": 1, "disagree": 0}, "mean_difference": 0.205, "mean_absolute_difference_as_percent_of_the_mean_size": 16.2, "mean_absolute_difference_in_changes_between_atoms_as_percent_of_their_mean_size": 14.9}}, "median minutes for one hole on 32 CPUs, with each functional starting from the last one's orbitals": {"PBEsol": 16.1, "r²SCAN": 11.9, "HSE06": 87.0}, "run_times": ["single points of the ground state in VASP, in PBEsol, then r²SCAN, then HSE06, 3 runs (288 to 289 atoms): 8,460 to 10,082 s each on 32 vCPUs (AMD EPYC).", "single points with a core hole in VASP, in PBEsol, then r²SCAN, then HSE06, 21 runs (288 to 289 atoms): 4,735 to 29,966 s each on 32 vCPUs (AMD EPYC, Intel Xeon).", "single points with a core hole and no empty bands in VASP, from PBEsol's ground state, in PBEsol, then r²SCAN, 3 runs (289 atoms): 1,320 to 2,032 s each on 32 vCPUs (AMD EPYC).", "single points with a core hole in VASP, in PBEsol, then r²SCAN (288 atoms): 2,169 s on 32 vCPUs (Intel Xeon)."]}